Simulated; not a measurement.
{"formula": "C16H15Br3S2", "space_group": "P-1", "property": "band gap", "method": {"name": "HSE06, without phonons or spin–orbit coupling, but for the values that name the coupling", "program": "dft", "known_error": ""}, "notes": ["Coordinates of k are in the reciprocal axes of the conventional cell."], "structure": {"cell": {"a": 7.705, "b": 10.519, "c": 10.696, "alpha": 91.45, "beta": 105.47, "gamma": 90.57}, "sites": [["C", "2i", 0.026, 0.4785, 0.2591], ["C", "2i", 0.053, 0.7276, 0.8695], ["C", "2i", 0.0615, 0.6869, 0.3458], ["C", "2i", 0.0493, 0.2949, 0.775], ["C", "2i", 0.0502, 0.3468, 0.2492], ["C", "2i", 0.1094, 0.5566, 0.3682], ["C", "2i", 0.1678, 0.2892, 0.3533], ["C", "2i", 0.2336, 0.7799, 0.8564], ["C", "2i", 0.2164, 0.1518, 0.3482], ["C", "2i", 0.2252, 0.4974, 0.4755], ["C", "2i", 0.2512, 0.3656, 0.4629], ["C", "2i", 0.3372, 0.853, 0.9782], ["C", "2i", 0.3262, 0.5494, 0.5981], ["C", "2i", 0.3732, 0.1333, 0.2865], ["C", "2i", 0.4247, 0.4594, 0.6732], ["C", "2i", 0.4385, -0.0028, 0.2946], ["H", "2i", 0.027, 0.1935, 0.1093], ["H", "2i", 0.0785, 0.6675, 0.9545], ["H", "2i", 0.1007, 0.0935, 0.295], ["H", "2i", 0.209, 0.8406, 0.7718], ["H", "2i", 0.2567, 0.9297, 1.0038], ["H", "2i", 0.2545, 0.1154, 0.4467], ["H", "2i", 0.3146, 0.7008, 0.8366], ["H", "2i", 0.3245, 0.6475, 0.6291], ["H", "2i", 0.3733, 0.7908, 0.0611], ["H", "2i", 0.3315, 0.1627, 0.1853], ["H", "2i", 0.3295, 0.93, 0.2493], ["H", "2i", 0.4617, 0.8948, 0.966], ["H", "2i", 0.4536, 1.0161, 0.7529], ["H", "2i", 0.4898, 0.9706, 0.3957], ["H", "2i", 0.4837, 0.1979, 0.3361], ["S", "2i", 0.104, 0.434, 0.866], ["S", "2i", 0.401, 0.3092, 0.6014], ["Br", "2i", 0.1352, 0.823, 0.4662], ["Br", "2i", 0.1445, 0.1424, 0.8455], ["Br", "2i", 0.4241, 0.5144, 0.1593]], "relaxed_in": "r²SCAN+rVV10", "starting_structure": "a measured one from the Crystallography Open Database"}, "values": {"band_gap_eV": 3.41, "gap_type": "direct", "valence_top_at": "zone-boundary point k = (0, 0, 0.5)", "conduction_bottom_at": "zone-boundary point k = (0, 0, 0.5)", "least_direct_gap_eV": 3.41, "band_gap_with_spin_orbit_eV": 3.41}, "ground_state": {"method": "r²SCAN+rVV10", "program": "dft", "energy_above_hull_meV_per_atom": 137, "band_gap_eV": 2.79, "magnetic_order": "none"}, "notes_on_the_results": {"notes": ["Spin–orbit coupling doesn't change the gap in r²SCAN on this structure, and so is taken not to change HSE06's.", "The remaining notes are on the crystal's structure and ground state.", "Its volume ends 6% smaller than in the measured structure from which it began. The calculation leaves out thermal and zero-point expansion."]}, "run_times": {"this_property": ["HSE06 single point with band energies (72 atoms, 12 k-points, bands at 6 k-points): 43 s on 32 vCPUs (Intel Xeon).", "r²SCAN single point, 2 runs (72 atoms): 18 s (12 k-points) and 35 s (48 k-points) on 16 vCPUs (Intel Xeon).", "r²SCAN single point with band energies, 2 runs (72 atoms, 12 k-points): 13 s (bands at 24 k-points) and 40 s (bands at 87 k-points) on 16 vCPUs (AMD EPYC).", "r²SCAN+SOC single point with band energies (72 atoms, 12 k-points, with a search for the band edges over many further k-points): 51 s on 16 vCPUs (Intel Xeon).", "Together these used 65 vCPU-minutes.", "Of these, the runs added for a study of the band edges with spin–orbit coupling (methods run: r²SCAN, r²SCAN+SOC) used 42 vCPU-minutes.", "A calculation may also rest on runs that weren't added for it."]}}